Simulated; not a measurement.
{"formula": "ThB2O5", "space_group": "C2/c", "property": "Bader charges", "method": {"name": "r²SCAN, with Bader's analysis of the density", "program": "our DFT code", "known_error": "In our tests on over 100 crystals, our DFT code's and VASP's mean charges of an element differed by 0.01 e in the median, and by about 0.3 e at most, in perchlorates, where our DFT code's match a calculation with all the electrons."}, "notes": ["Sites are numbered by element in the order of the structure's list, and are given only where an element's atoms differ by 0.05 e or more.", "A Bader charge is not an oxidation state: in a salt it's usually smaller, and in an alloy it also counts how the atoms share the space.", "Our own script averages the atoms' charges, and gives any maximum of the density on a bond between two like atoms of a non-metal or metalloid to those atoms.", "The values leave out spin–orbit coupling.", "The remaining notes are on the crystal's structure and ground state.", "The gap in r²SCAN is typically 20 to 30% too narrow, by our tests."], "structure": {"cell": {"a": 11.586, "b": 6.956, "c": 10.301, "beta": 101.52}, "sites": [["Th", "8f", 0.1818, 0.2009, 0.3066], ["B", "8f", 0.0254, 0.2542, 0.5], ["B", "8f", 0.1341, 0.3031, 0.8581], ["O", "8f", 0.024, 0.1949, 0.1253], ["O", "8f", 0.0361, 0.325, 0.9108], ["O", "8f", 0.1459, 0.2529, 0.5309], ["O", "8f", 0.1827, 0.4615, 0.8108], ["O", "8f", 0.1858, 0.1316, 0.8405]], "relaxed_in": "r²SCAN", "starting_structure": "a calculated one from the Materials Project"}, "values": {"mean_charges_e": {"Th": 2.92, "B": 2.43, "O": -1.56}, "charges_of_unlike_sites_e": {"O1": -1.54, "O2": -1.66, "O3": -1.52, "O4": -1.52, "O5": -1.54}, "mean_basin_volumes_Å3": {"Th": 17.5, "B": 1.5, "O": 16.2}}, "ground_state": {"method": "r²SCAN", "program": "our DFT code", "energy_above_hull_meV_per_atom": 8, "magnetic_order": "none"}, "run_times": {"this_property": ["Our DFT code, r²SCAN single point with Bader charges (32 atoms, 108 k-points): 19 s on 16 vCPUs (AMD EPYC)."]}}